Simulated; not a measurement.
{"what": "Modifying a surface, as before an etch: OH replaced by Br, on a rearranged form of hydroxylated α-Al₂O₃(1-102), with terminal OH and bridging OH", "coverage": "6 exchanges in the cell, which is 4.9 per nm², or 6/5 for each (1×1) cell of the unreconstructed face", "series": "The coverage changes, through 1, 2, 4 and 6 in the cell.", "method": "Plane-wave PAW DFT in our DFT code, with a smooth cutoff centred on 570 eV, a Γ-centred 2×2 mesh, a dipole correction, and Gaussian smearing of 0.02 eV, extrapolated to zero. Slabs and gases were relaxed in r²SCAN+rVV10. RPBE, rev-vdW-DF2 and HSE06 are single points on the r²SCAN+rVV10 structures and lattice, and of those only rev-vdW-DF2 has dispersion. The cell keeps the untreated lattice, so a modified layer can be strained. Energies have no zero-point, thermal or spin–orbit terms, and none is a barrier. Each slab's energy had a search for lower electronic states, spin-polarised ones included (a lighter one in HSE06). Each gas is the lowest of a few shapes, in each functional's own lowest spin, which needn't be the measured ground state.", "starting_surface": "Al₆₀H₂₀O₁₀₀, over 121.7 Å². The slab was cut from the bulk crystal, with 3 layers of five planes, of which the lowest is held. Water was split on it, at places that were sought with the learned potential PET-MAD and ranked in r²SCAN+rVV10. Its back has the same ending, which is held too. All that, and any count in its name, describes the surface as it was first made. A further search with nothing added, on learned potentials and then in DFT, found a rearranged form, which is the start here. Its energy against the first, in eV a cell, is -0.35 in r²SCAN+rVV10, +0.01 in RPBE and -0.27 in rev-vdW-DF2. Back bonds broken: none. New ones: none. It has 4 fewer OH and 2 more H₂O. A real surface needn't have this form.", "search": "Basin hopping with short anneals, on the learned potentials PET-MAD-XS and PET-MAD-S (1.6), which have no spin, tried 6,195 structures, with the added atoms on the surface, in its bonds and beneath it. From the lowest, 200 more were tried on another learned potential. The lowest from a search that began on the surface as it was first made was a start and a candidate too. The lowest structures with other added elements were also tried here, first on a learned potential. The surface's own atoms could move, but none was added or lost beyond the exchange, which fixes only the net composition. A structure didn't count if a molecule had come off (but for a hydride that hydrogen bonds hold), if two like added atoms had bonded, if one lay among the held atoms, or if it stood over 6 Å above the starting top. DFT calculated 21 of them and relaxed 20, with PET-MAD-S choosing the optimiser's steps. The lowest in this cell needn't be the real surface's form, nor one that it can reach.", "known_errors": "This surface's values haven't been checked against measurements. On elemental metals, r²SCAN+rVV10 overbound 14 measured adatoms by a mean 12% of their bonds (0.41 eV), and RPBE erred by 5%. Against nine measured enthalpies of reactions among main-group gases, the bare electronic energies were off by a mean 2% (0.16 eV) in r²SCAN+rVV10, 8% in RPBE, 5% in rev-vdW-DF2 and 2% in HSE06. Against four of tungsten's fluorides, which also lack spin–orbit coupling, r²SCAN+rVV10 overbound by a mean 7% (0.9 eV). Removal energies haven't been checked against measurements, and aren't etch rates. They can jump by several eV between coverages, with how well the hole heals. Of about 1,600 whose remaining atoms another calculation also reached, a fifth were over 10% lower with the rest in its lowest known form. RPBE's removal energies can be far below the others'. In one test each on Si, TiN and HfO₂, relaxing the slabs in RPBE at its own volume raised them by 1, 5 and 19% (up to 0.65 eV), which closed under a fifth of that difference. A second search, twice as hard and from another seed, ended over 0.05 eV a cell above or below the first in 3 of 78 plain overlayers, and in 33 of 76 rebuilt layers. Those 33 differed by a median 3% of the mean reaction energy (0.04 eV), and four by over 10%. On the same structures and one k-point, VASP differed from our DFT code by a mean 0.7% in both 173 reaction energies (0.01 eV) and 100 removal energies (0.03 eV).", "lowest_structure_in_r²SCAN+rVV10": "The added atoms lie on the surface, and break none of its back bonds. The starting surface had 2 H₂O more.", "reaction_energies_eV (negative is downhill)": [{"reaction": "OH(surface) + HBr(g) → Br(surface) + H₂O(g)", "mean_from_the_starting_surface": {"r²SCAN+rVV10": 0.04, "RPBE": 0.04, "rev-vdW-DF2": 0.05, "HSE06": 0.07}, "methods_on_its_sign": "they agree", "mean_from_4_to_6_in_the_cell": {"r²SCAN+rVV10": 0.54, "RPBE": 0.52, "rev-vdW-DF2": 0.5, "HSE06": 0.6}}, {"reaction": "OH(surface) + 1/2 Br₂(g) → Br(surface) + 1/2 O₂(g) + 1/2 H₂(g)", "mean_from_the_starting_surface": {"r²SCAN+rVV10": 2.0, "RPBE": 1.93, "rev-vdW-DF2": 2.03, "HSE06": 2.14}, "methods_on_its_sign": "they agree"}], "taking_off_an_atom": {"about": "The energy to take one atom of the surface into the gas, alone or with ligands from within 5 Å. PET-MAD-S ranked up to 12 unlike atoms that have enough within that reach, mostly with only their own and the nearest others, and DFT relaxed what the easiest of those left behind. That had no further search, so each value is an upper bound on its reaction's energy in this cell. A lone atom was taken from a modified site. Bonds and moves are net changes, since a like atom can drop into the hole. Only these products were tried.", "from_this_surface": [{"leaves_as": "AlBr₃(g)", "its_unpaired_electrons_in_r²SCAN+rVV10": 0, "energy_eV": {"r²SCAN+rVV10": 4.97, "RPBE": 2.91, "rev-vdW-DF2": 4.66, "HSE06": 3.74}, "methods_on_the_sign": "they agree", "bonds_cut": {"Al–O": 5, "Al–Br": 3}, "its_ligands": "It had 1 of its 3 ligands, and took 2 from other atoms.", "atoms_tried": 11, "largest_move_of_the_rest_Å": 1.41}]}, "the_modified_layer": {"about": "All in r²SCAN+rVV10, as means over each group. For the surface's own atoms, two numbers are the values before and after the modification. Bonds are judged by distance. A back bond joins two of the starting surface's atoms, other than H and terminal groups, and counts as broken once it's 25% longer or another atom has gone into it. ICOHP (more negative for a stronger covalent bond, and not a bond energy) and the bond order ICOBI come from our DFT code's own, still provisional projection, and compare only between bonds of the same elements. Bader's charges are left out where their basins are in doubt. Löwdin's depend on the projection, and show only trends.", "added_atoms": [{"atoms": "4 Br, bonded to 1 Al", "height_over_those_Å": 2.19, "Bader_charge_e": -0.77, "Löwdin_charge_e": -0.28, "Br–Al": {"length_Å": 2.376, "range_Å": [2.31, 2.41], "ICOHP_eV": -5.89, "ICOBI": 0.73}}, {"atoms": "2 Br, bonded to 2 Al", "height_over_those_Å": 1.7, "Bader_charge_e": -0.79, "Löwdin_charge_e": -0.09, "Br–Al": {"length_Å": 2.525, "range_Å": [2.5, 2.57], "ICOHP_eV": -4.16, "ICOBI": 0.55}}], "lowest_and_highest_added_atom_over_the_starting_top_Å": [-0.91, -0.01], "mean_distance_to_the_nearest_like_added_atom_Å": {"Br": 4.06}, "the_surface's_atoms": [{"atoms": "6 Al, bonded to 1 Br of the added atoms", "rise_Å": 0.12, "Bader_charge_e": [2.59, 2.57], "change_of_Löwdin_charge_e": -0.15, "back_bonds_an_atom": {"before": 5.0, "kept": 4.8, "lost_in_the_exchange": 0.2}, "kept_back_bonds": {"to": "O", "length_Å": [1.909, 1.939], "ICOHP_eV": [-4.69, -4.31], "ICOBI": [0.418, 0.385]}}, {"atoms": "1 Al, bonded to 2 Br of the added atoms", "rise_Å": 0.23, "Bader_charge_e": [2.6, 2.53], "change_of_Löwdin_charge_e": -0.19, "back_bonds_an_atom": {"before": 5.0, "kept": 4.0, "lost_in_the_exchange": 1.0}, "kept_back_bonds": {"to": "O", "length_Å": [2.014, 2.02], "ICOHP_eV": [-3.68, -3.83], "ICOBI": [0.324, 0.366]}}], "broken_back_bonds_in_the_cell": 0}, "levels_eV": {"about": "The edges are the highest filled and lowest empty levels on the mesh, from the vacuum over the top face. The whole slab's are often states of its untreated back, so the upper half's take only levels with a third or more of their weight above about the starting slab's middle, and can jump by 1 eV or more as a level crosses that share. They are a thin slab's, which may be surface states, and aren't the bulk's ionisation energy or electron affinity.", "edges": {"r²SCAN+rVV10": {"before": {"whole_slab": [-6.41, -1.4], "upper_half": [-6.41, -1.4]}, "after": {"whole_slab": [-7.42, -3.36], "upper_half": [-7.42, -2.9]}}, "HSE06": {"before": {"whole_slab": [-7.22, -1.23], "upper_half": [-7.22, -1.23]}, "after": {"whole_slab": [-7.95, -3.22], "upper_half": [-7.95, -2.69]}}}, "rise_of_the_vacuum_level_over_the_held_atoms'_potential": {"r²SCAN+rVV10": 2.05, "RPBE": 1.98, "rev-vdW-DF2": 1.91, "HSE06": 2.08}}, "other_structures": {"others_that_r²SCAN+rVV10_relaxed_to_within_0.01_to_0.2_eV_a_cell": 6, "some_with_other_sites_or_bonds (which needn't be the next lowest)": [{"r²SCAN+rVV10_energy_above_this_one_eV_a_cell": 0.05, "added_atoms": "3 Br bonded to 1 Al; 3 Br bonded to 2 Al. Broken bonds of the surface's own: 0."}]}, "structure": {"about": "Relaxed in r²SCAN+rVV10, in Cartesian Å, and without its 126 deepest atoms.", "cell": [[10.798, 0.0, 0.0], [0.674, 11.272, 0.0], [0.0, 0.0, 33.0]], "added": ["Br 1.89 4.95 15.28", "Br 4.19 9.56 15.17", "Br 8.90 9.38 15.16", "Br 5.73 2.48 15.13", "Br 10.52 1.26 15.02", "Br 8.80 4.79 14.38"], "others": ["H 10.68 9.07 14.02", "H 5.85 0.02 13.99", "H 2.71 10.53 13.94", "H 4.46 3.71 13.91", "O 11.35 9.22 13.30", "O 6.39 0.15 13.20", "Al 9.95 2.87 13.19", "O 2.43 11.06 13.15", "O 4.19 4.29 13.14", "Al 2.28 4.28 13.11", "O 4.67 6.91 13.10", "O 2.26 2.43 13.09", "O 6.62 8.79 13.07", "O 10.77 6.61 13.07", "O 8.35 2.06 13.06", "Al 4.84 8.74 13.02", "Al 8.09 9.86 12.96", "Al 6.59 2.11 12.90", "Al 11.38 11.15 12.87", "Al 9.04 6.66 12.72", "Al 1.40 7.65 12.70", "Al 5.63 5.52 12.67", "Al 3.19 1.01 12.66", "O 0.48 3.98 12.32", "O 9.61 10.80 12.22", "O 2.95 8.54 12.22", "O 7.24 6.28 12.19", "O 6.44 3.86 12.18", "O 4.65 10.59 12.18", "O 2.21 6.02 12.18", "O 4.76 1.80 12.15", "O 8.88 8.34 12.12", "O 10.62 1.52 12.07", "Al 0.41 5.65 11.48", "Al 3.74 6.90 11.45", "Al 1.32 2.43 11.42", "Al 6.97 8.08 11.41", "Al 8.75 1.31 11.41", "Al 2.87 10.21 11.39", "Al 5.49 0.09 11.39", "Al 4.54 3.49 11.37", "Al 10.32 9.19 11.35"]}, "run_times": ["r²SCAN+rVV10 relaxation of the starting surface in our DFT code, with other functionals' single points, 2 runs (180 atoms): 586 to 1,087 s each on 16 vCPUs (AMD EPYC, AMD EPYC 9755).", "r²SCAN+rVV10 relaxations of a gas in our DFT code, with other functionals' single points, 6 runs (2 to 4 atoms): 29 to 800 s each on 8 vCPUs (AMD EPYC).", "relaxations with the treatment undone, on the learned potential PET-MAD-S (1.6): 843 s on 16 vCPUs (AMD EPYC 9755).", "HSE06 single points in our DFT code, from r²SCAN+rVV10's states, 2 runs (174 to 180 atoms): 42 to 75 s each on one H100.", "basin hopping on the learned potentials PET-MAD-XS and PET-MAD-S (1.6), 3 runs (174 atoms): 3,328 to 3,813 s each on 16 vCPUs (AMD EPYC, Intel Xeon).", "random changes to structures, with no calculation: 13 s on 4 vCPUs (Intel Xeon).", "relaxations with a learned potential, and not DFT, 2 runs (174 atoms): 2 to 18 s each on one shared H100.", "r²SCAN+rVV10 relaxations of a coverage's candidates in our DFT code, with other functionals' single points (174 atoms): 7,620 s on 16 vCPUs (Intel Xeon 6975P-C).", "r²SCAN+rVV10 relaxations of the surfaces that products leave behind, in our DFT code, with other functionals' single points (170 atoms): 1,482 s on 16 vCPUs (AMD EPYC 9755)."]}